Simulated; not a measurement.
{"formula": "B6Sb", "space_group": "R-3m", "property": "relaxed structure and formation energy", "method": {"name": "r²SCAN", "program": "dft", "known_error": "On alloys and other crystals with few anions or none in our tests, it missed measured formation enthalpies by 0.05 eV per atom and volumes by 1.5% on average. Its competing phases and elements may have used any of our builds. Put on one zero, their energies agreed within 0.13 meV per atom in nine of ten, but about one magnetic run in fifty ended in another state."}, "notes": ["A learned potential took the relaxation's first steps, and DFT finished it. No distortion of lower symmetry was looked for, except any that an order of spins or orbitals brings, so the crystal may be unstable against one.", "The values with spin–orbit coupling rest on a further run, with no atom moved. All the others leave it out.", "The hull is built from a list of measured and predicted phases of these elements, in the same method. Most of those were relaxed by a learned potential and then loosely by DFT, which in a few left the potential's cell as it was.", "A label such as B1 counts that element's sites, in the structure's order.", "Our list of phases has no other structure of this formula, so none was compared.", "The gap in r²SCAN is typically 20 to 30% too narrow, by our tests."], "structure": {"cell": {"a": 6.444, "c": 12.062}, "sites": [["B", "18h", 0.1015, 0.8985, 0.3806], ["B", "18h", 0.1418, 0.8582, 0.5275], ["Sb", "6c", 0, 0, 0.1104]], "relaxed_in": "r²SCAN", "before_relaxation": {"source": "a calculated one from the Open Quantum Materials Database", "space_group": "R-3m", "cell": {"a": 6.457, "c": 12.03}, "sites": [["B", "18h", 0.1014, 0.8986, 0.38], ["B", "18h", 0.1414, 0.8586, 0.5278], ["Sb", "6c", 0, 0, 0.1113]]}}, "values": {"formation_energy_eV_per_atom": 0.001, "energy_above_hull_meV_per_atom": 1, "cohesive_energy_eV_per_atom": 5.67, "band_gap_eV": 2.29, "gap_is_direct": false, "least_direct_gap_eV": 2.64, "density_g_per_cm3": 4.29, "volume_Å3_per_atom": 10.33, "magnetic_order": "none", "formation_energy_with_spin_orbit_eV_per_atom": 0.002, "band_gap_with_spin_orbit_eV": 2.28, "least_direct_gap_with_spin_orbit_eV": 2.64, "dimensions_of_bonding": 3, "is_polar": false, "nearest_neighbours_Å": {"B–B": 1.72, "B–Sb": 2.17}, "neighbours": {"B1": "6 B at 1.80 to 1.96 Å", "B2": "5 B (2 at 1.72, 2 at 1.80 and 1 at 1.83 Å) and 1 Sb at 2.17 Å", "Sb": "3 B at 2.17 Å and 1 Sb at 2.66 Å [SbB₃, with angles of 117°]"}, "lowest_mixture_of_other_formulas": [{"formula": "B", "share_of_atoms": 0.857}, {"formula": "Sb", "share_of_atoms": 0.143}], "energy_above_that_mixture_meV_per_atom": 1}, "notes_on_the_results": {"notes": ["The formation energy is relative to α-rhombohedral B and rhombohedral Sb.", "The relaxed crystal is itself among the listed phases, one built by analogy with a form of B₆As.", "No moments survive from a start with parallel spins.", "The band gap is indirect, from a point near k = (0, 0.19, 0.42) to the zone-boundary point k = (0, 0, 1.5). The least direct gap lies at the zone-boundary point k = (0, 0, 1.5). Here k is in the reciprocal axes of the conventional cell."]}, "run_times": {"relaxation_and_ground_state": ["The learned potential PET-MAD, first guess at the structure, which DFT may not use (14 atoms): 15 s on 4 vCPUs (AMD EPYC).", "r²SCAN single point, 3 runs (14 atoms): from 5 s (50 k-points) to 11 s (72 k-points, spin-polarised) on 4 vCPUs (AMD EPYC), summing to 25 s.", "r²SCAN relaxation (14 atoms, 72 k-points, 6 steps): 9 s on 4 vCPUs (AMD EPYC).", "r²SCAN single point with band energies, 3 runs (14 atoms, 72 k-points): from 8 s (bands at 33 k-points) to 9 s (bands at 52 k-points) on 4 vCPUs (AMD EPYC), summing to 25 s.", "r²SCAN+SOC single point with band energies (14 atoms, 50 k-points, bands at 9 k-points): 5 s on 16 vCPUs (AMD EPYC).", "Together these used 6.3 vCPU-minutes."]}}